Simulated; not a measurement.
{"formula": "Mn3Ti3S8", "space_group": "R-3m", "property": "plasma frequency and Fermi velocity", "method": {"name": "r²SCAN", "program": "The DFT code and BoltzTraP2 26.3.1", "known_error": "In our tests on 28 metals, its plasma frequencies missed the measured ones by 13% in the median and were mostly too high, most of all in the magnets Fe and FeSn, at 1.7 and 2.6 times the measured."}, "notes": ["BoltzTraP2 interpolated the bands from 231 irreducible k-points. The sums over the Fermi surface are at 300 K, without spin–orbit coupling. The plasma frequency is Drude's, unscreened. All electrons are taken to have one mean free path λ, which isn't calculated. Correlations that make electrons heavier are left out.", "These are the figures of the magnetic order that is given, and can change much with that order.", "The remaining notes are on the crystal's structure and ground state.", "Without a U, r²SCAN can turn an insulating sulfide or selenide with moments into a metal, as r²SCAN did GaV₄S₈ in our tests, though most such metals had no gap in HSE06 either.", "r²SCAN can give a metal moments that are too large, or that the real one lacks, and can choose the wrong order."], "caution": "Some of these results are doubtful; see the notes after them.", "values": {"plasma_frequency_eV": 1.32, "rms_fermi_velocity_1e5_m_per_s": 2.03, "resistivity_times_mean_free_path_1e-16_ohm_m2": 61.6, "lowest_plasma_frequency_eV": 0.42, "highest_plasma_frequency_eV": 1.58, "resistivity_times_mean_free_path_along_best_axis_1e-16_ohm_m2": 42.8, "resistivity_times_mean_free_path_along_worst_axis_1e-16_ohm_m2": 525, "spin_polarisation_of_current_percent": -100}, "structure": {"cell": {"a": 7.191, "c": 18.092}, "sites": [["Mn", "3a", 0, 0, 0], ["Mn", "6c", 0, 0, 0.3754], ["Ti", "9d", 0.5, 0, 0.5], ["S", "6c", 0, 0, 0.243], ["S", "18h", 0.1568, 0.8432, 0.0886]], "relaxed_in": "r²SCAN", "starting_structure": "a calculated one from the Alexandria database"}, "ground_state": {"method": "r²SCAN", "program": "dft", "energy_above_hull_meV_per_atom": 39, "magnetic_order": "ferrimagnetic", "kind_of_order_is_decided_in_this_method": false}, "notes_on_the_results": {"notes": ["The plasma frequency is 1.58 eV in the ab plane and 0.42 along c, with a root mean square of 1.32.", "The resistivity times λ is 42.8 × 10⁻¹⁶ Ω m² in the ab plane and 525 along c, with a harmonic mean of 61.6.", "The mean plasma frequency is 0.06 eV for the majority spin and 1.32 eV for the minority spin, which add in squares. In these sums the two spins have 0.00 and 0.31 states per eV and atom. With one relaxation time, the current's spin polarisation is 100%, in favour of the minority spin.", "In this method it has few carriers, whose number rests on a slight overlap of the bands, so these figures are only rough.", "The remaining notes are on the crystal's structure and ground state.", "The magnetic order is undecided, since the lowest states are too close to rank with confidence."]}, "run_times": {"this_property": ["r²SCAN single point with band energies, 5 runs (14 atoms, 400 k-points, spin-polarised): from 13 s (bands at 44 k-points) to 72 s (bands at 320 k-points) on 16 vCPUs, summing to 3.0 min.", "BoltzTraP2, band interpolation and Boltzmann transport, 3 runs (14 atoms, 9 bands): from 4 s (44 irreducible k-points) to 5 s (231 irreducible k-points) on 4 vCPUs (AMD EPYC), summing to 13 s.", "Together these used 49 vCPU-minutes."]}}